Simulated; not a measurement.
{"formula": "La12MgGe5", "space_group": "Immm", "property": "a calculation that gave no result", "of": {"calculation": "the spins' linear response", "settings": {"transition": "Curie", "functional": "r2SCAN"}}, "method": {"name": "the spins' linear response, for the crystal as relaxed in r²SCAN", "program": "dft"}, "caution": "The crystal's structure or ground state is in some doubt; see the notes after the results.", "structure": {"cell": {"a": 10.102, "b": 10.419, "c": 10.889}, "sites": [["La", "8l", 0, 0.1987, 0.2653], ["La", "8m", 0.2942, 0, 0.1781], ["La", "8n", 0.2332, 0.3237, 0], ["Mg", "2a", 0, 0, 0], ["Ge", "2c", 0.5, 0.5, 0], ["Ge", "4h", 0, 0.3723, 0.5], ["Ge", "4j", 0.5, 0, 0.3838]], "relaxed_in": "r²SCAN", "starting_structure": "a calculated one from the Alexandria database"}, "ground_state": {"method": "r²SCAN", "program": "dft", "energy_above_hull_meV_per_atom": 98, "magnetic_order": "ferromagnetic", "kind_of_order_is_decided_in_this_method": false}, "notes_on_the_results": {"notes": ["The calculation in r²SCAN gave no ordering temperature. The response couldn't be completed, as happens where a moment dies on the finer mesh or the state is unstable, so there are no values.", "The remaining notes are on the crystal's structure and ground state.", "The magnetic order is undecided, since the lowest states are too close to rank with confidence. DFT often gives a metal weak moments that the real one lacks, so this one's may not be real."]}, "run_times": {"this_calculation": ["r²SCAN single point (18 atoms, 3×3×3 k-mesh, spin-polarised, light settings): 44 s on 4 vCPUs (Intel Xeon).", "r²SCAN single point with exchange couplings, stopped by an error (18 atoms, 192 k-points, spin-polarised): 52 min on 16 vCPUs (AMD EPYC).", "Together these used 14 vCPU-hours."]}}